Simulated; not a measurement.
{"formula": "La2W2N5", "space_group": "P4/mmm", "property": "optical response and colour of a metal", "method": {"name": "r²SCAN", "program": "dft", "known_error": "In our tests on 21 metals, its reflectance near 633 nm missed the measured one by 4 percentage points in the median, but by 19 to 28 in copper, TiN and AuAl₂, and in an earlier test by 38 in VN."}, "notes": ["The spectrum is that of independent particles, without local fields or spin–orbit coupling. The free electrons' damping isn't calculated, but taken as 0.1 eV. The transitions between bands are smeared by 0.1 eV, and their lifetimes, which would smooth peaks and dips, are left out.", "A reflectance is a flat surface's at normal incidence, and the colour is that of its mirror reflection in daylight. They and ε are means over polarisations. The film is free-standing and has that mean ε, and the sunlight is AM1.5G. The sphere is far smaller than the wavelength, and a value for a range is a mean over photon energy. The dip is the lowest clear local minimum from 390 to 750 nm, and its place is only rough.", "r²SCAN misplaces the f levels of La, so the transitions from or to them are unreliable.", "The lowest plasmon is taken as the first energy at which ε₁ rises through zero with an ε₂ under 2, or under 5 if that zero is sharp. The strongest peak of energy loss can lie far higher. Over 8 eV ε₁ often grazes zero, so the plasmon can be many eV wide, and another zero could have counted. Its energy hasn't been tested against measurement."], "structure": {"cell": {"a": 4.01, "c": 7.61}, "sites": [["La", "1a", 0, 0, 0], ["La", "1b", 0, 0, 0.5], ["W", "2h", 0.5, 0.5, 0.2527], ["N", "1c", 0.5, 0.5, 0], ["N", "4i", 0, 0.5, 0.27]], "relaxed_in": "r²SCAN", "starting_structure": "a calculated one from the Alexandria database"}, "values": {"unscreened_plasma_energy_of_free_electrons_eV": 3.92, "least_unscreened_plasma_energy_over_polarisations_eV": 3.12, "polarisation_of_plasmon_and_onset": "across c", "lowest_plasmon_eV": 13.67, "interband_onset_eV": null, "reflectance_percent": {"450 nm": 34, "550 nm": 37, "633 nm": 35, "650 nm": 35}, "permittivity_at_633_nm": {"ε1": 5.7, "ε2": 9.6}, "dip_in_reflectance": {"wavelength_nm": 390, "reflectance_percent": 31}, "interband_ε2": {"0.5 eV": 13, "0.75 eV": 16, "1 eV": 16, "1.25 eV": 12, "1.5 eV": 14, "2 eV": 9.7, "3 eV": 7.0, "5 eV": 7.7}, "colour_CIELAB": {"L*": 67, "a*": -4, "b*": 2, "C*": 5}, "sunlight_absorbed_by_an_opaque_piece_percent": 56, "daylight_through_a_10_nm_film_percent": 38, "width_of_hyperbolic_range_eV": 0.0, "absorption_of_a_small_sphere_in_water_um2_per_um3": {"400 to 700 nm": 17, "700 to 1350 nm": 9.0}, "mean_interband_ε2_from_800_to_2500_nm": 14}, "ground_state": {"method": "r²SCAN", "program": "dft", "energy_above_hull_meV_per_atom": 5, "magnetic_order": "none"}, "notes_on_the_results": {"notes": ["The free electrons' plasma energy is 3.92 eV (4.3 across c and 3.1 along c). The plasmon is given for light polarised across c, where the crystal conducts best. That polarisation's ε₁ first rises through zero at 1.38 eV, but with an ε₂ of 12 that is too damped to count as a plasmon. The lowest zero that is sharp, or has little loss, is the plasmon at 13.67 eV.", "Up to 8 eV, the mean ε₂ of the transitions between bands has local peaks of 17 at 0.9 eV, 12 at 2.3 eV, 11 at 4.5 eV and 6.0 at 6.9 eV. For light polarised across c, the ε₂ of the transitions between bands is already over 1 at 0.3 eV, the lowest energy that is looked at, so no onset is given. A clear window, in which it stays under 1 just above the plasmon, is looked for only where the plasmon lies under 5 eV.", "At 633 nm, by axis, ε is 2.1 + 6.4i across c and 13 + 16i along c. Depending on the polarisation, it reflects 29% across c and 45% along c, a contrast of 16 points.", "Between 0.5 and 5 eV, a small sphere of it in water absorbs with its most prominent peak at 1.78 eV, where its cross-section for each volume is 18 μm² per μm³ and ε is −1.5 + 7.3i for the polarisation that absorbs most. By 5 eV that cross-section has risen further, to 49. The sphere's plasmon needs ε₁ near −3.5 and a small ε₂.", "From 0.68 eV to 1.38 eV, ε₁ is negative for one polarisation and positive for another, and that is the widest of several such stretches. But to count as hyperbolic it has to be larger in size than ε₂ in both, and no such range is 0.05 eV wide. Within that stretch it comes nearest at 1.05 eV, where ε is −7.0 + 18i across c and 5.1 + 13i along c."]}, "run_times": {"this_property": ["r²SCAN single point with independent-particle optics (9 atoms, 486 k-points, 114 bands, k·p interpolation between the k-points): 74 s on 4 vCPUs (AMD EPYC)."]}}